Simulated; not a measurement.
{"material": "amorphous SiO₂/largely crystalline HfO₂ with an oxide layer of 75% Ag and 25% Be", "family": "dipole layers between amorphous silica and largely crystalline hafnia", "design": {"dopant": "Be", "codopant": "Ag", "share": 75}, "added_cations_1e14_per_cm2": {"Ag": 5.44, "Be": 1.81}, "method": "Learned potentials made this structure. NEP89 quenched the two films, and PET-MAD relaxed them, and then, with every mass set to 25 u, melted the middle of the stack at 5000 K, held it at 3200 K for 4.5 ps, cooled it to 1400 K in 9 ps and then to 100 K, and relaxed it. r²SCAN at 500 eV (PAW, Γ point, dipole correction) then relaxed it for up to 12 steps, towards 0.12 eV/Å. Atoms tagged 0 stayed where the potentials put them, and those tagged 2 moved as one body. The undoped stacks' and crystalline oxides' values were calculated beforehand in the DFT code, with the same PAW files. A threshold shift is the vacuum step of a blank, which is the same stack with a layer of HfO₂, less this stack's.", "check_against_measurements": "This method missed its check: for six elements, differences between mean shifts were 0.32 V off, where 0.25 was allowed and predicting no change gives 0.44. That supports a large change's direction, and not its size. The other quantities are unchecked. No measured shift was compared for Ag. No measured shift was compared for Be.", "limits": "There is no silicon channel, gate metal or fixed charge, and the layer was put at the interface by hand. The potentials have no explicit long-range electrostatics. PET-MAD's energies favour large dipoles more than r²SCAN's do, so it probably exaggerates differences between layers. The slab's free faces can set its gap. The melt's height is fixed by an assumed volume for each oxide, which the added thickness mostly repeats.", "note": "This is one small glass. Its step scatters from glass to glass by 0.6 to 1.2 V, depending on the layer, so only the mean of many is a prediction. A state's shares are as the DFT code divides it among the atoms, and another division would give other shares.", "zero_of_the_shifts": "The blank only adds HfO₂ to HfO₂, which should shift nothing, yet its vacuum step lies 0.26 ± 0.05 V from that of the stack with no layer, for an unknown cause. So the zero of these shifts is unsure by about that much, and those from the blank were mostly more negative than the measured ones.", "threshold_shift_of_all_cells_V": {"mean": -0.872, "standard_error": 0.078, "cells": 122, "mean_from_the_stack_with_no_layer": -0.612}, "r2SCAN": {"vacuum_step_hafnia_less_silica_eV": -0.632, "slab_gap_eV": 2.254, "highest_filled_state_shares": {"O": 0.35, "Si": 0.01, "Hf": 0.02, "Ag": 0.63, "Be": 0.0}, "lowest_empty_state_shares": {"O": 0.45, "Si": 0.05, "Hf": 0.04, "Ag": 0.45, "Be": 0.01}, "threshold_shift_V": -1.295, "largest_force_left_eV_per_angstrom": 0.074, "dopants": {"Ag": {"effective_coordination_number": 3.32, "oxygen_bond_angstrom": 2.299, "share_of_its_oxygens_on_Si": 0.6, "share_of_its_oxygens_on_Hf": 0.55}, "Be": {"effective_coordination_number": 2.88, "oxygen_bond_angstrom": 1.541, "share_of_its_oxygens_on_Si": 0.5, "share_of_its_oxygens_on_Hf": 0.5}}, "Si_O_Si_bridges": 43, "oxygens_on_one_Si": 11, "O_O_bonds": 0}, "structure_from_the_learned_potentials": {"cell_angstrom": [10.5, 10.5, 28.0], "elements": "O O O O Si O O Si Si Si O O Si O O O O Si Si O O O O O Si Si O Si O O O O O Si Si Si O Si Si Si Si O O O O O O Si O O O O O O O O O O Si Si Si O O Si O O Si O O O Si O O O O O Hf O O Hf O O O O Hf O O O O O O O Hf O Hf O Hf O O Hf O O Hf Hf Hf Hf O Hf Hf O O Hf O O Hf O O O O O O Hf Hf O Hf O O O O O Hf Hf Hf O O Hf O Hf O O Hf O O O Ag O Be O Ag Ag Ag Ag O Ag Be O O", "tags": "1011010000011000100100010110010101111111100011011001010111101110100100012111122221221221111122111222111211122112121221212111211212122222122112221111111111111", "positions_angstrom": [[9.344, 6.141, 9.306], [8.428, 9.501, 7.187], [1.255, 2.293, 9.435], [10.356, 10.011, 18.248], [6.46, 1.243, 5.711], [8.433, 4.484, 14.44], [7.334, 5.438, 5.428], [0.918, 10.482, 6.225], [5.293, 10.36, 7.956], [8.407, 6.592, 5.886], [3.147, 2.494, 5.794], [10.366, 5.604, 12.99], [8.301, 7.01, 10.258], [2.041, 4.934, 5.764], [6.105, 4.55, 7.678], [6.341, 0.931, 7.303], [5.143, 0.026, 9.55], [0.314, 2.493, 8.038], [7.405, 8.448, 7.883], [1.888, 10.303, 9.748], [0.814, 1.424, 6.948], [8.409, 8.034, 5.056], [5.873, 8.886, 7.494], [4.832, 5.087, 9.995], [0.693, 5.272, 6.632], [6.636, 2.507, 12.661], [5.653, 1.441, 11.739], [3.574, 0.929, 5.839], [9.287, 2.164, 8.431], [5.25, 2.65, 9.311], [3.861, 0.274, 7.315], [2.265, 9.951, 14.621], [2.281, 0.068, 5.327], [0.639, 9.613, 9.008], [3.889, 9.916, 14.662], [0.169, 6.815, 12.007], [10.343, 3.037, 13.175], [0.409, 6.573, 9.252], [8.956, 1.26, 9.707], [10.012, 4.398, 14.043], [9.731, 1.628, 12.579], [7.872, 6.982, 7.378], [10.147, 10.115, 5.277], [5.003, 0.852, 5.041], [8.043, 1.793, 12.859], [0.513, 8.13, 9.532], [0.218, 3.897, 7.297], [5.843, 1.39, 10.094], [0.737, 0.878, 11.915], [9.927, 5.966, 5.861], [1.153, 6.205, 7.86], [7.09, 6.121, 10.75], [7.592, 0.254, 5.051], [9.768, 0.442, 13.771], [3.555, 4.084, 7.805], [7.388, 1.063, 9.855], [0.992, 6.068, 10.718], [2.858, 9.722, 17.272], [1.76, 1.146, 10.658], [6.264, 4.364, 6.046], [5.822, 5.281, 11.311], [9.79, 10.388, 9.47], [9.24, 7.449, 11.517], [4.898, 4.13, 8.718], [9.438, 2.104, 10.971], [6.743, 2.852, 5.596], [3.355, 4.049, 6.179], [3.182, 1.475, 11.289], [0.94, 9.397, 7.429], [4.732, 4.597, 5.491], [8.635, 9.6, 5.578], [7.686, 8.314, 9.48], [4.492, 9.71, 21.144], [8.015, 9.529, 17.044], [10.278, 8.484, 15.399], [0.81, 4.727, 18.535], [6.829, 3.919, 15.487], [7.261, 0.963, 22.903], [1.963, 9.708, 20.937], [0.721, 2.71, 22.526], [7.26, 7.966, 22.915], [8.767, 6.461, 17.259], [7.26, 4.459, 22.91], [4.817, 4.464, 22.952], [4.004, 1.061, 17.409], [4.817, 7.958, 22.954], [4.496, 2.712, 21.138], [6.45, 5.274, 16.965], [4.438, 8.532, 15.412], [8.479, 4.42, 19.305], [3.555, 6.286, 17.434], [7.736, 2.706, 16.789], [5.966, 2.71, 22.532], [9.739, 9.709, 21.146], [4.574, 4.386, 17.706], [4.297, 10.034, 13.075], [7.225, 2.902, 18.795], [4.819, 0.962, 22.954], [7.212, 6.219, 20.954], [5.964, 9.71, 22.535], [0.527, 4.486, 15.259], [5.275, 10.09, 18.13], [9.597, 8.225, 17.238], [0.716, 6.21, 22.528], [1.642, 2.927, 18.836], [1.702, 9.592, 18.856], [8.196, 0.947, 19.182], [3.378, 7.96, 21.423], [5.96, 6.211, 22.535], [2.935, 2.838, 17.3], [4.694, 4.242, 15.655], [8.625, 7.962, 21.437], [5.964, 4.539, 19.195], [7.21, 9.712, 20.95], [7.367, 6.114, 18.668], [4.495, 6.212, 21.135], [10.073, 4.464, 22.957], [3.216, 4.468, 19.342], [2.014, 7.963, 22.901], [5.403, 2.404, 17.984], [9.741, 6.214, 21.142], [2.032, 6.2, 18.835], [7.094, 9.518, 18.766], [0.013, 2.05, 18.319], [3.381, 4.461, 21.42], [6.502, 3.846, 11.742], [2.783, 0.954, 19.221], [1.967, 2.713, 20.937], [6.019, 7.698, 18.406], [2.014, 4.457, 22.894], [4.319, 8.24, 17.468], [3.383, 0.96, 21.421], [8.629, 4.462, 21.435], [10.074, 0.962, 22.955], [9.743, 2.714, 21.143], [0.719, 9.708, 22.527], [0.851, 7.719, 18.256], [8.631, 0.962, 21.432], [2.014, 0.958, 22.891], [4.403, 0.687, 15.509], [0.565, 9.444, 13.939], [1.965, 6.217, 20.942], [10.072, 7.958, 22.959], [7.216, 2.716, 20.948], [2.601, 4.205, 15.159], [6.017, 2.705, 14.096], [4.201, 0.765, 12.158], [4.99, 6.023, 12.431], [0.631, 3.877, 11.023], [4.61, 6.288, 14.649], [3.796, 7.861, 12.344], [9.646, 4.248, 17.035], [3.179, 8.07, 19.307], [8.22, 0.741, 15.489], [9.643, 0.852, 18.447], [1.06, 7.999, 12.611], [8.422, 7.998, 19.309]]}, "structure_after_r2SCAN": {"cell_angstrom": [10.5, 10.5, 28.0], "elements": "O O O O Si O O Si Si Si O O Si O O O O Si Si O O O O O Si Si O Si O O O O O Si Si Si O Si Si Si Si O O O O O O Si O O O O O O O O O O Si Si Si O O Si O O Si O O O Si O O O O O Hf O O Hf O O O O Hf O O O O O O O Hf O Hf O Hf O O Hf O O Hf Hf Hf Hf O Hf Hf O O Hf O O Hf O O O O O O Hf Hf O Hf O O O O O Hf Hf Hf O O Hf O Hf O O Hf O O O Ag O Be O Ag Ag Ag Ag O Ag Be O O", "tags": "1011010000011000100100010110010101111111100011011001010111101110100100012111122221221221111122111222111211122112121221212111211212122222122112221111111111111", "positions_angstrom": [[9.37, 6.174, 9.248], [8.428, 9.501, 7.187], [1.243, 2.341, 9.437], [10.241, 10.469, 18.301], [6.46, 1.243, 5.711], [8.383, 4.602, 14.429], [7.334, 5.438, 5.428], [0.918, 10.482, 6.225], [5.293, 10.36, 7.956], [8.407, 6.592, 5.886], [3.147, 2.494, 5.794], [10.387, 5.726, 13.095], [8.296, 7.0, 10.186], [2.041, 4.934, 5.764], [6.105, 4.55, 7.678], [6.341, 0.931, 7.303], [5.146, 0.05, 9.555], [0.314, 2.493, 8.038], [7.405, 8.448, 7.883], [1.887, 10.362, 9.752], [0.814, 1.424, 6.948], [8.409, 8.034, 5.056], [5.873, 8.886, 7.494], [4.751, 5.094, 9.992], [0.693, 5.272, 6.632], [6.587, 2.674, 12.689], [5.658, 1.564, 11.735], [3.574, 0.929, 5.839], [9.287, 2.164, 8.431], [5.276, 2.658, 9.293], [3.861, 0.274, 7.315], [2.225, 10.223, 14.55], [2.281, 0.068, 5.327], [0.658, 9.633, 9.017], [3.825, 10.257, 14.74], [0.105, 6.889, 12.039], [10.312, 3.171, 13.123], [0.434, 6.595, 9.267], [8.958, 1.261, 9.706], [9.97, 4.484, 14.068], [9.68, 1.756, 12.561], [7.872, 6.982, 7.378], [10.147, 10.115, 5.277], [5.003, 0.852, 5.041], [8.007, 2.004, 12.852], [0.554, 8.151, 9.548], [0.218, 3.897, 7.297], [5.863, 1.413, 10.099], [0.733, 0.972, 11.929], [9.927, 5.966, 5.861], [1.153, 6.205, 7.86], [7.052, 6.087, 10.507], [7.592, 0.254, 5.051], [9.676, 0.573, 13.735], [3.555, 4.084, 7.805], [7.393, 1.04, 9.854], [0.945, 6.11, 10.768], [2.741, 10.166, 17.33], [1.746, 1.206, 10.662], [6.264, 4.364, 6.046], [5.798, 5.391, 11.242], [9.797, 10.391, 9.47], [9.143, 7.394, 11.505], [4.898, 4.13, 8.718], [9.418, 2.129, 10.951], [6.743, 2.852, 5.596], [3.355, 4.049, 6.179], [3.167, 1.58, 11.282], [0.94, 9.397, 7.429], [4.732, 4.597, 5.491], [8.635, 9.6, 5.578], [7.703, 8.35, 9.469], [4.364, 10.184, 21.205], [7.92, 9.958, 17.1], [10.27, 8.807, 15.479], [0.717, 5.19, 18.576], [6.764, 4.146, 15.522], [7.132, 1.438, 22.964], [1.834, 10.182, 20.999], [0.592, 3.184, 22.587], [7.132, 8.44, 22.976], [8.634, 6.933, 17.307], [7.132, 4.933, 22.971], [4.689, 4.938, 23.013], [3.902, 1.493, 17.479], [4.689, 8.432, 23.016], [4.368, 3.186, 21.2], [6.468, 5.496, 17.039], [4.377, 8.901, 15.513], [8.375, 4.882, 19.365], [3.469, 6.72, 17.488], [7.677, 2.994, 16.847], [5.837, 3.185, 22.593], [9.611, 10.184, 21.208], [4.488, 4.811, 17.748], [4.396, 10.325, 13.191], [7.129, 3.371, 18.837], [4.69, 1.437, 23.016], [7.083, 6.693, 21.016], [5.836, 10.184, 22.597], [0.455, 4.446, 15.312], [5.17, 10.527, 18.207], [9.512, 8.67, 17.3], [0.587, 6.685, 22.589], [1.543, 3.391, 18.893], [1.584, 10.059, 18.918], [8.091, 1.408, 19.247], [3.249, 8.435, 21.484], [5.832, 6.686, 22.597], [2.854, 3.282, 17.363], [4.651, 4.623, 15.668], [8.496, 8.436, 21.498], [5.83, 5.01, 19.274], [7.082, 10.186, 21.012], [7.256, 6.554, 18.727], [4.366, 6.687, 21.197], [9.944, 4.938, 23.018], [3.121, 4.927, 19.398], [1.886, 8.438, 22.963], [5.316, 2.846, 18.031], [9.612, 6.688, 21.204], [1.939, 6.65, 18.892], [7.006, 9.974, 18.82], [-0.074, 2.492, 18.421], [3.252, 4.936, 21.481], [6.432, 3.982, 11.753], [2.689, 1.412, 19.277], [1.839, 3.187, 20.999], [5.931, 8.129, 18.43], [1.886, 4.932, 22.956], [4.216, 8.681, 17.566], [3.254, 1.435, 21.482], [8.5, 4.937, 21.496], [9.945, 1.436, 23.016], [9.615, 3.188, 21.204], [0.591, 10.182, 22.588], [0.745, 8.175, 18.345], [8.502, 1.436, 21.493], [1.885, 1.433, 22.952], [4.245, 1.072, 15.572], [0.525, 9.63, 13.923], [1.836, 6.691, 21.003], [9.943, 8.433, 23.02], [7.088, 3.191, 21.01], [2.555, 4.457, 15.138], [5.957, 2.896, 14.122], [4.21, 0.969, 12.183], [5.122, 6.267, 12.372], [0.959, 3.896, 11.207], [4.482, 6.656, 14.708], [4.808, 8.323, 12.505], [9.536, 4.793, 17.047], [3.072, 8.531, 19.369], [8.28, 1.14, 15.524], [9.528, 1.312, 18.506], [0.869, 8.157, 12.624], [8.309, 8.456, 19.376]]}, "run_times": ["melt and quench of 2 cells with the learned potential PET-MAD, 64 runs (157 atoms): 2,013 to 5,368 s each on 4 vCPUs (AMD EPYC, Intel Xeon).", "r²SCAN relaxation, 124 runs (157 atoms): 107 to 749 s each on 16 vCPUs (AMD EPYC, Intel Xeon).", "HSE06 single point, 4 runs (157 atoms): 592 to 692 s each on 16 vCPUs (AMD EPYC)."]}